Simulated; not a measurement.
{"formula": "BaLa2YRu", "space_group": "P4/mmm", "property": "plasma frequency and Fermi velocity", "method": {"name": "r²SCAN", "program": "The DFT code and BoltzTraP2 26.3.1", "known_error": "In our tests on 28 metals, its plasma frequencies missed the measured ones by 13% in the median and were mostly too high, most of all in the magnets Fe and FeSn, at 1.7 and 2.6 times the measured."}, "notes": ["BoltzTraP2 interpolated the bands from 1794 irreducible k-points. The sums over the Fermi surface are at 300 K, without spin–orbit coupling. The plasma frequency is Drude's, unscreened. All electrons are taken to have one mean free path λ, which isn't calculated. Correlations that make electrons heavier are left out."], "structure": {"cell": {"a": 5.627, "c": 5.749}, "sites": [["Ba", "1a", 0, 0, 0], ["La", "2e", 0, 0.5, 0.5], ["Y", "1c", 0.5, 0.5, 0], ["Ru", "1d", 0.5, 0.5, 0.5]], "relaxed_in": "r²SCAN", "starting_structure": "a calculated one from the Alexandria database"}, "values": {"plasma_frequency_eV": 2.77, "rms_fermi_velocity_1e5_m_per_s": 3.26, "resistivity_times_mean_free_path_1e-16_ohm_m2": 22.7, "lowest_plasma_frequency_eV": 2.76, "highest_plasma_frequency_eV": 2.78, "resistivity_times_mean_free_path_along_best_axis_1e-16_ohm_m2": 21.4, "resistivity_times_mean_free_path_along_worst_axis_1e-16_ohm_m2": 23.4}, "ground_state": {"method": "r²SCAN", "program": "dft", "energy_above_hull_meV_per_atom": 96, "magnetic_order": "none"}, "notes_on_the_results": {"notes": ["The plasma frequency is 2.78 eV in the ab plane and 2.76 along c, with a root mean square of 2.77. On their own k-mesh, these sums have 1.01 states per eV and atom at the Fermi level.", "The resistivity times λ is 23.4 × 10⁻¹⁶ Ω m² in the ab plane and 21.4 along c, with a harmonic mean of 22.7."]}, "run_times": {"this_property": ["r²SCAN single point with band energies, 2 runs (5 atoms, 250 k-points): 13 s (bands at 50 k-points) and 15 s (bands at 120 k-points) on 4 vCPUs (Intel Xeon).", "r²SCAN single point with band energies, 7 runs (5 atoms, 250 k-points): from 7 s (bands at 292 k-points) to 20 s (bands at 1,794 k-points) on 16 vCPUs (AMD EPYC), summing to 80 s.", "BoltzTraP2, band interpolation and Boltzmann transport, 5 runs (5 atoms): from 2 s (6 bands, 50 irreducible k-points) to 25 s (6 bands, 1,794 irreducible k-points) on 4 vCPUs (AMD EPYC), summing to 40 s.", "Together these used 26 vCPU-minutes."]}}